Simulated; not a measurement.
{"formula": "BaCl2", "space_group": "P-62m", "property": "piezoelectric response", "method": {"name": "r²SCAN+rVV10, from the Berry phases and stresses of strained cells, the Born charges and the vibrations at Γ, at 0 K, with the response to a field in r²SCAN", "program": "dft", "known_error": "In our tests of r²SCAN on three crystals like wurtzite, d₃₃ was 2 to 20% from the measured one, and a soft crystal's coefficients, or those whose electrons' and atoms' parts largely cancel, can be much further off."}, "notes": ["The coefficients are the independent ones of one domain, in Voigt's notation, with x along a and y in the plane of a and b. e is for a held strain, and d for a free crystal. Both change sign in the inverted crystal.", "The remaining notes are on the crystal's structure and ground state.", "The gap of a halide in r²SCAN+rVV10 is typically 25 to 35% too narrow, by our tests."], "structure": {"cell": {"a": 8.052, "c": 4.613}, "sites": [["Ba", "1a", 0, 0, 0], ["Ba", "2d", "1/3", "2/3", 0.5], ["Cl", "3f", 0.4109, 0, 0], ["Cl", "3g", 0.7439, 0, 0.5]], "relaxed_in": "r²SCAN+rVV10", "starting_structure": "a calculated one from the Materials Project"}, "values": {"largest_longitudinal_e_C_per_m2": 0.4, "largest_longitudinal_d_pC_per_N": 12.8, "largest_shear_d_pC_per_N": 25.5, "size_of_hydrostatic_d_pC_per_N": 0.0, "largest_longitudinal_g_mV_m_per_N": 143, "largest_thickness_coupling_k2_percent": 3.2, "largest_shear_thickness_coupling_k2_percent": 11.6, "largest_clamped_film_e31f_C_per_m2": 0.61, "largest_harvesting_figure_GPa": 4.5, "e_C_per_m2": {"e11": -0.4}, "d_pC_per_N": {"d11": -12.8}, "elastic_constants_GPa": {"C11": 63.5, "C12": 31.9, "C13": 27.8, "C33": 56.4, "C44": 19.6}}, "ground_state": {"method": "r²SCAN+rVV10", "program": "dft", "energy_above_hull_meV_per_atom": 0, "magnetic_order": "none"}, "notes_on_the_results": {"notes": ["The longitudinal e is largest in size along a, at −0.40 C/m². Of that, +0.05 comes from the electrons with the atoms held, and −0.45 from the atoms' shifts.", "A plate's most nearly longitudinal thickness vibration has a coupling k² of up to 3.2%, with the plate's normal along a. Along it, the static permittivity with the cell held is 8.9, and the stiffness against stretching is 64 GPa. A shear thickness vibration's k² is up to 11.6%, with the normal along the lattice's [1 −1 0]. Its motion is along (x, y, z) = (0.50, 0.87, 0.00), with an e of 0.40 C/m² in size and a stiffness at zero field of 15.8 GPa. The static permittivity along that normal is 8.9.", "In a film that its substrate holds in the plane, the transverse coefficient e₃₁,f, which is the charge on its faces for a stretch in the plane, is up to 0.61 C/m² in size, with the film's normal along a. With that normal, e₃₁,f is +0.61 C/m² for a stretch along (x, y, z) = (0.00, 1.00, 0.00), against +0.18 for one across that. Of the +0.61, −0.07 comes from the electrons with the atoms held, and +0.68 from the atoms' shifts. The harvesting figure e₃₁,f²/ε is up to 4.5 GPa, with the normal along a, where the film's relative permittivity is 9.2.", "In size, the largest longitudinal d is 12.8 pC/N, along a. The largest voltage coefficient g of a plate with electrodes on its faces, which is d over the free crystal's permittivity, both along its normal, is 143 mV m/N, along a. The largest shear coefficient of any cut is 25.5 pC/N in size, with the field along the lattice's [1 −1 0], and the shear in a plane that contains the field. The crystal isn't polar, so an equal pressure on all sides gives no polarisation."]}, "run_times": {"this_property": ["r²SCAN+rVV10 finite-difference Γ-point phonons with their ground state (9 atoms, 45 k-points): 27 s on 16 vCPUs (Intel Xeon).", "r²SCAN DFPT permittivity and Born charges with their ground state (9 atoms, 45 k-points, further k-points of its own for the field's response): 41 s on 4 vCPUs (Intel Xeon).", "r²SCAN+rVV10 single point with Berry-phase polarisation, 5 runs (9 atoms, 54 k-points): 8 to 14 s each on 4 vCPUs (Intel Xeon), summing to 52 s.", "Together these used 13 vCPU-minutes."]}}